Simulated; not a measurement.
{"formula": "Mn3C", "space_group": "P6_322", "property": "electric field gradients and quadrupole couplings", "method": {"name": "r²SCAN", "program": "dft", "known_error": "In our tests on 74 crystals, none a known magnet or with a U, 83 quadrupole couplings lay typically 10% from the measured ones, but small ones can be far off, and in four salts with nearly degenerate d orbitals Fe's Mössbauer splittings were mostly 1.6 to 3 times too large."}, "notes": ["The gradients are for atoms at rest. Vzz is the tensor's principal value of largest size. A coupling is the size of eQVzz/h, for the isotope's tabulated quadrupole moment Q (Stone, IAEA, INDC(NDS)-0833, 2021).", "The remaining notes are on the crystal's structure and ground state.", "r²SCAN can give a metal moments that are too large, or that the real one lacks, and can choose the wrong order."], "caution": "Some of these results are doubtful; see the notes after them.", "structure": {"cell": {"a": 4.903, "c": 4.511}, "sites": [["Mn", "6g", 0.3278, 0, 0], ["C", "2c", "1/3", "2/3", 0.25]], "relaxed_in": "r²SCAN", "starting_structure": "a guess, made by putting other elements into another crystal's structure, and relaxing or resizing it with learned potentials"}, "values": {"sites": {"Mn": {"Vzz_1e21_V_per_m2": -7.68, "asymmetry": 0.33, "isotope": "55Mn", "quadrupole_coupling_size_MHz": 61.3, "highest_NQR_line_MHz": 18.0}, "C": {"Vzz_1e21_V_per_m2": -0.38, "asymmetry": 0.78}}}, "ground_state": {"method": "r²SCAN", "program": "dft", "energy_above_hull_meV_per_atom": 60, "magnetic_order": "antiferromagnetic"}, "notes_on_the_results": {"notes": ["By Löwdin's projections, Mn's d orbitals hold 5.66 electrons, and dxy + dx²−y² − (dxz + dyz)/2 − dz² is −0.11, with z along the axis of Vzz. These counts move charge from anions to cations, so they compare only between sites with like neighbours, and to about 0.03 electron. A positive imbalance makes Vzz more positive, but uneven p orbitals, which aren't counted, often outweigh it.", "At C, a coarser mesh of k-points may change the gradient by up to a quarter, or by 0.04 × 10²¹ V/m² where it is small.", "The gradients are those of the magnetic state, whose order, uneven filling of the orbitals or slight distortion can give a site a gradient or an asymmetry that the structure's symmetry forbids. Where it makes a site's atoms differ, the largest is given. Vzz runs from −7.68 to −7.08 at Mn. An NQR line leaves out the hyperfine field of that order, which would split it.", "The remaining notes are on the crystal's structure and ground state.", "In its magnetic order, a distortion strains the crystal by up to 1.7% and shifts atoms by up to 0.08 Å, which is averaged out in the structure that is given."]}, "run_times": {"this_property": ["r²SCAN single point with electric field gradients, 2 runs (16 atoms, spin-polarised): 35 s (448 k-points) and 66 s (1,000 k-points) on 16 vCPUs (AMD EPYC).", "r²SCAN single point (16 atoms, 550 k-points, spin-polarised): 63 s on 16 vCPUs (AMD EPYC).", "Together these used 44 vCPU-minutes."]}}